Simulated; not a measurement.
{"formula": "VAsTe", "space_group": "Immm", "property": "plasma frequency and Fermi velocity", "method": {"name": "r²SCAN", "program": "The DFT code and BoltzTraP2 26.3.1", "known_error": "In our tests on 28 metals, its plasma frequencies missed the measured ones by 13% in the median and were mostly too high, most of all in the magnets Fe and FeSn, at 1.7 and 2.6 times the measured."}, "notes": ["BoltzTraP2 interpolated the bands from 1748 irreducible k-points. The sums over the Fermi surface are at 300 K, without spin–orbit coupling, averaged over magnetic domains. The plasma frequency is Drude's, unscreened. All electrons are taken to have one mean free path λ, which isn't calculated. Correlations that make electrons heavier are left out.", "These are the figures of the magnetic order that is given, and can change much with that order.", "The remaining notes are on the crystal's structure and ground state.", "r²SCAN can give a metal moments that are too large, or that the real one lacks, and can choose the wrong order."], "caution": "The crystal's structure or ground state is in some doubt; see the notes after the results.", "structure": {"cell": {"a": 3.514, "b": 5.503, "c": 12.402}, "sites": [["V", "4i", 0, 0, 0.3758], ["As", "4g", 0, 0.2752, 0], ["Te", "4j", 0.5, 0, 0.2046]], "relaxed_in": "r²SCAN", "starting_structure": "a calculated one from the Alexandria database"}, "values": {"plasma_frequency_eV": 1.69, "rms_fermi_velocity_1e5_m_per_s": 2.67, "resistivity_times_mean_free_path_1e-16_ohm_m2": 49.5, "lowest_plasma_frequency_eV": 1.44, "highest_plasma_frequency_eV": 1.9, "resistivity_times_mean_free_path_along_best_axis_1e-16_ohm_m2": 39.9, "resistivity_times_mean_free_path_along_worst_axis_1e-16_ohm_m2": 69.4}, "ground_state": {"method": "r²SCAN", "program": "dft", "energy_above_hull_meV_per_atom": 144, "magnetic_order": "antiferromagnetic"}, "notes_on_the_results": {"notes": ["The plasma frequency is 1.90 eV along c, 1.68 along a and 1.44 along b, with a root mean square of 1.69. On their own k-mesh, these sums have 0.30 states per eV and atom at the Fermi level.", "The resistivity times λ is 39.9 × 10⁻¹⁶ Ω m² along c, 47.3 along a and 69.4 along b, with a harmonic mean of 49.5.", "The remaining notes are on the crystal's structure and ground state.", "In its magnetic order, a distortion strains the crystal by up to 0.4% and shifts atoms by up to 0.04 Å, which is averaged out in the structure that is given."]}, "run_times": {"this_property": ["r²SCAN single point with band energies, 9 runs (12 atoms, 480 k-points, spin-polarised): from 51 s (bands at 111 k-points) to 1.9 min (bands at 582 k-points) on 16 vCPUs (Intel Xeon), summing to 13 min.", "BoltzTraP2, band interpolation and Boltzmann transport, 4 runs (12 atoms, 10 bands): from 4 s (111 irreducible k-points) to 20 s (1,748 irreducible k-points) on 4 vCPUs (AMD EPYC), summing to 33 s.", "Together these used 3.6 vCPU-hours."]}}